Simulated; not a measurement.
{"formula": "Mn(CO3)(O2)", "space_group": "P1", "property": "electric field gradients and quadrupole couplings", "method": {"name": "r²SCAN+U+rVV10 (U = 1.7 eV on Mn)", "program": "dft", "known_error": "In our tests on 74 crystals, none a known magnet or with a U, 83 quadrupole couplings lay typically 10% from the measured ones, but small ones can be far off, and in four salts with nearly degenerate d orbitals Fe's Mössbauer splittings were mostly 1.6 to 3 times too large."}, "notes": ["The gradients are for atoms at rest. Vzz is the tensor's principal value of largest size. A coupling is the size of eQVzz/h, for the isotope's tabulated quadrupole moment Q (Stone, IAEA, INDC(NDS)-0833, 2021). A site's number counts its element's sites in the structure's order.", "The gradients are those of the magnetic state, whose order, uneven filling of the orbitals or slight distortion can give a site a gradient or an asymmetry that the structure's symmetry forbids. Where it makes a site's atoms differ, the largest is given. An NQR line leaves out the hyperfine field of that order, which would split it.", "The remaining notes are on the crystal's structure and ground state.", "In our tests on oxides, the gap in r²SCAN with a U missed measured ones by 0.5 eV on average, and was about as often too wide as too narrow.", "r²SCAN+U+rVV10 can choose the wrong magnetic order, or give one to a crystal that really has none."], "caution": "Some of these results are doubtful; see the notes after them.", "values": {"sites": {"Mn": {"Vzz_1e21_V_per_m2": 6.31, "asymmetry": 0.15, "Vzz_axis": "at 85° to its shortest bond (to O)", "isotope": "55Mn", "quadrupole_coupling_size_MHz": 50.4, "highest_NQR_line_MHz": 15.0}, "C": {"Vzz_1e21_V_per_m2": 2.94, "asymmetry": 0.39}, "O1": {"Vzz_1e21_V_per_m2": 15.1, "asymmetry": 0.1, "isotope": "17O", "quadrupole_coupling_size_MHz": 9.35, "highest_NQR_line_MHz": 2.8}, "O2": {"Vzz_1e21_V_per_m2": 16.3, "asymmetry": 0.28, "isotope": "17O", "quadrupole_coupling_size_MHz": 10.1, "highest_NQR_line_MHz": 2.98}, "O3": {"Vzz_1e21_V_per_m2": 11.7, "asymmetry": 0.92, "isotope": "17O", "quadrupole_coupling_size_MHz": 7.26, "highest_NQR_line_MHz": 1.94}, "O4": {"Vzz_1e21_V_per_m2": 12.5, "asymmetry": 0.97, "isotope": "17O", "quadrupole_coupling_size_MHz": 7.75, "highest_NQR_line_MHz": 2.06}, "O5": {"Vzz_1e21_V_per_m2": -10.6, "asymmetry": 0.92, "isotope": "17O", "quadrupole_coupling_size_MHz": 6.55, "highest_NQR_line_MHz": 1.76}}}, "structure": {"cell": {"a": 3.33, "b": 4.645, "c": 5.649, "alpha": 79.46, "beta": 98.73, "gamma": 92.14}, "sites": [["Mn", "1a", 0, 0, 0], ["C", "1a", 0.5703, 0.5589, 0.9244], ["O", "1a", 0.1242, 0.0443, 0.3727], ["O", "1a", 0.0043, 0.2453, 0.4553], ["O", "1a", 0.4701, 0.6811, 0.0958], ["O", "1a", 0.4979, 0.2808, 0.928], ["O", "1a", 0.7647, 0.7059, 0.7669]], "relaxed_in": "r²SCAN+U+rVV10 (U = 1.7 eV on Mn)", "starting_structure": "a calculated one from the Alexandria database"}, "ground_state": {"method": "r²SCAN+U+rVV10", "program": "dft", "energy_above_hull_meV_per_atom": 194, "magnetic_order": "ferrimagnetic"}, "notes_on_the_results": {"notes": ["By Löwdin's projections, Mn's d orbitals hold 5.16 electrons, and dxy + dx²−y² − (dxz + dyz)/2 − dz² is +0.07, with z along the axis of Vzz. These counts move charge from anions to cations, so they compare only between sites with like neighbours, and to about 0.03 electron. A positive imbalance makes Vzz more positive, but uneven p orbitals, which aren't counted, often outweigh it.", "Where the asymmetry is near 1, Vzz's sign and axis say little.", "The remaining notes are on the crystal's structure and ground state.", "The crystal's relaxation moved far from the starting structure.", "The crystal holds O₂ or O₃ units that are hardly reduced. They gain from oxygen's fitted energy without having reacted, so it looks more stable than it is."]}, "run_times": {"this_property": ["r²SCAN+U+rVV10 single point with electric field gradients (7 atoms, 480 k-points, spin-polarised): 5.6 min on 4 vCPUs (Intel Xeon).", "r²SCAN+U+rVV10 single point (7 atoms, 480 k-points, spin-polarised): 2.3 min on 4 vCPUs (Intel Xeon).", "Together these used 32 vCPU-minutes."]}}